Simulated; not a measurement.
{"conductor": "Ir (fcc)", "boundary": "Σ5 (210)[001] symmetric tilt boundary", "disorientation_deg": 36.9, "guest": "Si", "series": ["The resistance that guests add to the Σ5 (210)[001] symmetric tilt boundary of Ir (fcc)", "The resistance that Si adds to conductors' grain boundaries"], "method": "Landauer transmission at zero bias between two semi-infinite perfect crystals, from plane-wave PAW DFT in our DFT code, in r²SCAN, PBEsol, LAK (the meta-GGA of Lebeda, Aschebrock and Kümmel) and PBEsol+SOC (with spin–orbit coupling), all on one structure. The junction's potential comes from a slab of 55 atoms, with about 15 Å or more of each crystal, k-points that span 38 Å or more, a Gaussian smearing of 0.1 eV and no search for lower electronic states. Each crystal's potential comes from a bulk run of its own. The plane waves fade out smoothly around 570 eV in r²SCAN, 330 eV in PBEsol, 570 eV in LAK and 330 eV in PBEsol+SOC. The conductance per area, G, is averaged over the electrons' energies at 300 K, with the atoms at rest, and is summed over 845 inequivalent k-points in r²SCAN, which the program refined. With G₁ and G₂ the perfect crystals' ballistic conductances, the specific resistance is 1/G − (1/G₁ + 1/G₂)/2, a formula that takes the arriving electrons' directions to be randomised. 1 fΩ m² is 10⁻¹⁵ Ω m². Those sizes and methods are of the cell with 6.05 guests per nm². The clean boundary has the same cutoffs, in its own repeat.", "structure_found_by": "The clean boundary is flat, ordered and at 0 K. 5,099 trials on interatomic potentials, ranked by the learned potential PET-MAD, proposed its forms. r²SCAN relaxed the best in a periodic bicrystal, whose boundaries are about 13 Å apart, and this is the lowest that ended soundly, or the simplest that ties with it. It was then set between two perfect crystals at r²SCAN's lattice, which were held at the offset of that bicrystal's grains, and r²SCAN relaxed the 18 Å between them again, in a slab with about 7 Å or more of each. At 1.21 guests per nm², a learned potential proposed the guest's sites, r²SCAN relaxed 8 of them, and the lowest sound one was taken. Each denser cell starts from that site in a smaller repeat, with no new search, so it needn't be the lowest form at its coverage, and whether it would form wasn't calculated. Every cell was relaxed as a bicrystal with guests at one of its two boundaries, whose grains could part and slide, and then between perfect crystals as the clean one was. The guests are an ordered array, and not a random one. The dilute guest had no moment over 0.1 μB, so no cell has spin.", "tests": "On 15 ordered grain boundaries in 11 conductors, 25 Å of each crystal in the slab changed the resistance by at most 0.5%. Relaxing a region about 10 Å thicker around each of those boundaries changed its resistance by at most 2%. As a second code, SIESTA with TBtrans repeated 200 of our smaller ordered boundaries in PBEsol, on the same structures and by the same formula. Of those, 95 had a guest, and 183 were drawn at random. It gave no result on 2 more. Our DFT code's whole resistance differed from SIESTA's by a median 1.3%, and by at most 20%. In seven null tests, in which the guest was the host's own atom in a shaken supercell, the resistance came within 1.5% of the clean boundary's, and our margin for a real change is twice that. Without the refined run, what the guests add in the main method moved by a median 0.2% of the clean boundary's resistance, and by at most 3%, in 51 cells of 19 cases. A null test at copper's coherent twin was then 3.6% off, so without that run the margin is 7% at a boundary that reflects under a tenth.", "lab_check": "We found no usable measurement of what a known amount of an impurity adds to a boundary's resistance. On elemental metals' clean boundaries this method missed its lab check, as in earlier studies, since real polycrystals resisted up to several times as much.", "the_dilute_site": {"about": "In r²SCAN, PBEsol and RPBE, on r²SCAN's structures, scaled to each method's lattice, at a fixed length and at 0 K. A negative energy favours the boundary over the guest's lowest site in the bulk. In 20 tests, twice the area moved such an energy by about 0.04 eV on average (3 to 6% of the mean size), and by 0.2 eV at most. The lab check above isn't of these energies.", "sort": "in place of Ir", "distance_from_the_boundary's_plane_A": 1.32, "segregation_energy_eV": {"r²SCAN": -1.28, "PBEsol": -1.28, "RPBE": -1.21}}, "by_coverage": [{"guests_per_nm2": 1.21, "guests'_spacing_along_their_rows_and_between_those_A": [8.6, 9.6], "doubts": ["Some of these results are doubtful; see the notes after them."], "results": {"r²SCAN": {"specific_resistance_fOhm_m2": 0.568, "conductance_per_fOhm_m2": 0.9476, "perfect_crystal's_ballistic_conductance_per_fOhm_m2": 2.05, "percent_of_channels_reflected": 53.8, "program's_estimate_of_the_k_sum's_error_in_the_conductance_percent": 0.8}, "PBEsol": {"specific_resistance_fOhm_m2": 0.555, "conductance_per_fOhm_m2": 0.9622, "perfect_crystal's_ballistic_conductance_per_fOhm_m2": 2.07, "percent_of_channels_reflected": 53.4, "program's_estimate_of_the_k_sum's_error_in_the_conductance_percent": 0.8}, "LAK": {"specific_resistance_fOhm_m2": 0.602, "conductance_per_fOhm_m2": 0.9111, "perfect_crystal's_ballistic_conductance_per_fOhm_m2": 2.02, "percent_of_channels_reflected": 54.9, "program's_estimate_of_the_k_sum's_error_in_the_conductance_percent": 0.9}, "PBEsol+SOC": {"specific_resistance_fOhm_m2": 0.598, "conductance_per_fOhm_m2": 0.9013, "perfect_crystal's_ballistic_conductance_per_fOhm_m2": 1.95, "percent_of_channels_reflected": 53.9, "program's_estimate_of_the_k_sum's_error_in_the_conductance_percent": 0.9}}, "clean_boundary's_specific_resistance_fOhm_m2": {"r²SCAN": 0.456, "PBEsol": 0.448, "LAK": 0.485, "PBEsol+SOC": 0.496}, "added_resistance_fOhm_m2": {"r²SCAN": 0.112, "PBEsol": 0.107, "LAK": 0.117, "PBEsol+SOC": 0.102}, "added_as_percent_of_the_clean": {"r²SCAN": 25, "PBEsol": 24, "LAK": 24, "PBEsol+SOC": 20}, "agreement": "All 4 methods with a value have it raise the resistance, by 20% to 25%.", "in_r²SCAN": {"guest's_neighbours_within_1.25_times_its_shortest_bonds_A": {"Ir": [2.33, 2.48, 2.51, 2.51, 2.61, 2.61, 2.65, 2.76]}, "widening_over_the_clean_boundary_A": -0.05, "grains'_slide_from_the_start_A": 0.11, "largest_change_in_a_distance_under_3.5_A_from_the_start_A": 0.06, "guest's_Bader_charge_e": 1.39}, "notes_on_the_results": {"doubts": ["In r²SCAN and PBEsol and LAK and PBEsol+SOC this cell or the clean one lacks the second, refined self-consistent run, so their difference is less sure.", "In the transmission's longer slab r²SCAN leaves a force of 0.10 eV/Å on a relaxed atom."]}}, {"guests_per_nm2": 3.03, "guests'_spacing_along_their_rows_and_between_those_A": [4.7, 7.0], "doubts": ["Some of these results are doubtful; see the notes after them."], "results": {"r²SCAN": {"specific_resistance_fOhm_m2": 0.742, "conductance_per_fOhm_m2": 0.8127, "perfect_crystal's_ballistic_conductance_per_fOhm_m2": 2.05, "percent_of_channels_reflected": 60.3, "program's_estimate_of_the_k_sum's_error_in_the_conductance_percent": 0.8}, "PBEsol": {"specific_resistance_fOhm_m2": 0.723, "conductance_per_fOhm_m2": 0.8283, "perfect_crystal's_ballistic_conductance_per_fOhm_m2": 2.06, "percent_of_channels_reflected": 59.8, "program's_estimate_of_the_k_sum's_error_in_the_conductance_percent": 0.8}, "LAK": {"specific_resistance_fOhm_m2": 0.786, "conductance_per_fOhm_m2": 0.7804, "perfect_crystal's_ballistic_conductance_per_fOhm_m2": 2.02, "percent_of_channels_reflected": 61.3, "program's_estimate_of_the_k_sum's_error_in_the_conductance_percent": 0.8}, "PBEsol+SOC": {"specific_resistance_fOhm_m2": 0.748, "conductance_per_fOhm_m2": 0.7942, "perfect_crystal's_ballistic_conductance_per_fOhm_m2": 1.96, "percent_of_channels_reflected": 59.4, "program's_estimate_of_the_k_sum's_error_in_the_conductance_percent": 0.8}}, "clean_boundary's_specific_resistance_fOhm_m2": {"r²SCAN": 0.456, "PBEsol": 0.448, "LAK": 0.485, "PBEsol+SOC": 0.496}, "added_resistance_fOhm_m2": {"r²SCAN": 0.287, "PBEsol": 0.275, "LAK": 0.301, "PBEsol+SOC": 0.252}, "added_as_percent_of_the_clean": {"r²SCAN": 63, "PBEsol": 61, "LAK": 62, "PBEsol+SOC": 51}, "agreement": "All 4 methods with a value have it raise the resistance, by 51% to 63%.", "in_r²SCAN": {"guest's_neighbours_within_1.25_times_its_shortest_bonds_A": {"Ir": [2.33, 2.46, 2.5, 2.53, 2.61, 2.62, 2.63, 2.7]}, "widening_over_the_clean_boundary_A": -0.13, "grains'_slide_from_the_start_A": 0.2, "largest_change_in_a_distance_under_3.5_A_from_the_start_A": 0.18, "guest's_Bader_charge_e": 1.4}, "notes_on_the_results": {"doubts": ["In r²SCAN and PBEsol and LAK and PBEsol+SOC this cell or the clean one lacks the second, refined self-consistent run, so their difference is less sure."]}}, {"guests_per_nm2": 6.05, "guests'_spacing_along_their_rows_and_between_those_A": [3.8, 4.3], "doubts": ["Some of these results are doubtful; see the notes after them."], "results": {"r²SCAN": {"specific_resistance_fOhm_m2": 0.944, "conductance_per_fOhm_m2": 0.6987, "perfect_crystal's_ballistic_conductance_per_fOhm_m2": 2.05, "percent_of_channels_reflected": 65.9, "program's_estimate_of_the_k_sum's_error_in_the_conductance_percent": 0.8}, "PBEsol": {"specific_resistance_fOhm_m2": 0.91, "conductance_per_fOhm_m2": 0.7176, "perfect_crystal's_ballistic_conductance_per_fOhm_m2": 2.07, "percent_of_channels_reflected": 65.3, "program's_estimate_of_the_k_sum's_error_in_the_conductance_percent": 0.8}, "LAK": {"specific_resistance_fOhm_m2": 1.0, "conductance_per_fOhm_m2": 0.6676, "perfect_crystal's_ballistic_conductance_per_fOhm_m2": 2.02, "percent_of_channels_reflected": 67.0, "program's_estimate_of_the_k_sum's_error_in_the_conductance_percent": 0.8}, "PBEsol+SOC": {"specific_resistance_fOhm_m2": 0.919, "conductance_per_fOhm_m2": 0.6995, "perfect_crystal's_ballistic_conductance_per_fOhm_m2": 1.96, "percent_of_channels_reflected": 64.3, "program's_estimate_of_the_k_sum's_error_in_the_conductance_percent": 0.9}}, "clean_boundary's_specific_resistance_fOhm_m2": {"r²SCAN": 0.456, "PBEsol": 0.448, "LAK": 0.485, "PBEsol+SOC": 0.496}, "added_resistance_fOhm_m2": {"r²SCAN": 0.488, "PBEsol": 0.462, "LAK": 0.519, "PBEsol+SOC": 0.422}, "added_as_percent_of_the_clean": {"r²SCAN": 107, "PBEsol": 103, "LAK": 107, "PBEsol+SOC": 85}, "agreement": "All 4 methods with a value have it raise the resistance, by 85% to 107%.", "in_r²SCAN": {"guest's_neighbours_within_1.25_times_its_shortest_bonds_A": {"Ir": [2.33, 2.41, 2.46, 2.46, 2.49, 2.63, 2.63, 2.65]}, "widening_over_the_clean_boundary_A": -0.27, "grains'_slide_from_the_start_A": 0.43, "largest_change_in_a_distance_under_3.5_A_from_the_start_A": 0.2, "guest's_Bader_charge_e": 1.56}, "notes_on_the_results": {"doubts": ["From its start at the searched site the grains slid by 0.4 Å, and neighbours' distances changed by up to 0.2 Å. So the boundary has changed its form, and the added resistance includes that.", "In r²SCAN and PBEsol and LAK and PBEsol+SOC this cell or the clean one lacks the second, refined self-consistent run, so their difference is less sure.", "In the transmission's longer slab r²SCAN leaves a force of 0.10 eV/Å on a relaxed atom."]}}], "the_boundary": {"about": "In r²SCAN, for the clean boundary in the periodic bicrystal. A bond joins atoms within 3.28 Å. An atom is disturbed if its neighbours lie, as a root mean square, over a tenth of the shortest bond from their places in either grain.", "lattice_constants_A": [3.845, 3.845, 3.845], "energy_J_m2": 1.634, "excess_volume_A3_per_A2": 0.4, "repeat's_area_A2": 16.5, "the_boundary's_plane_is": "a mirror", "disturbed_atoms_per_nm2": 30.3, "net_bonds_missing_per_nm2": 18.2, "shortest_distances_A": {"bicrystal": {"Ir–Ir": 2.41}, "bulk": {"Ir–Ir": 2.72}}}, "structure_at_6.05_guests_per_nm2": {"guest's_place_among_the_atoms_between_counted_from_0": 9, "repeat_in_the_plane_A": [[3.845, 0.0, 0.0], [1.9225, 4.2988, 0.0]], "lower_crystal": {"fills_the_heights_below_A": 4.043, "vectors_A": [[-3.845, 0.0, 0.0], [-1.9225, -4.2988, 0.0], [-1.9225, -1.7195, 0.8598]], "atoms_A": [["Ir", 3.845, 1.399, 7.052]]}, "atoms_between_A": [["Ir", 3.845, 2.271, 4.472], ["Ir", 1.922, 0.545, 5.346], ["Ir", 1.922, 3.122, 6.187], ["Ir", 3.845, 1.42, 7.043], ["Ir", 3.845, 3.974, 7.915], ["Ir", 1.922, 2.244, 8.751], ["Ir", 3.845, 0.541, 9.61], ["Ir", 3.845, 3.113, 10.628], ["Ir", 1.922, 1.415, 11.31], ["Si", 1.922, 4.005, 11.874], ["Ir", 3.845, 1.824, 13.189], ["Ir", 1.923, 3.472, 14.139], ["Ir", 1.923, 0.954, 14.889], ["Ir", 3.845, 2.663, 15.779], ["Ir", 3.845, 0.095, 16.652], ["Ir", 1.923, 1.804, 17.483], ["Ir", 3.845, 3.525, 18.361], ["Ir", 3.846, 0.942, 19.226], ["Ir", 1.923, 2.656, 20.061], ["Ir", 1.923, 0.081, 20.933], ["Ir", 3.846, 1.806, 21.798]], "upper_crystal": {"fills_the_heights_above_A": 22.22, "vectors_A": [[3.845, 0.0, 0.0], [1.9225, 4.2988, 0.0], [1.9225, 1.7195, 0.8598]], "atoms_A": [["Ir", 1.923, 2.659, 20.07]]}}, "run_times": ["r²SCAN relaxation between two leads, in our DFT code, 2 runs (37 atoms): 56 to 87 s each on 16 vCPUs (AMD EPYC).", "r²SCAN relaxation of a bicrystal and its third vector, in our DFT code (150 atoms): 309 s on 32 vCPUs (AMD EPYC).", "r²SCAN relaxation of a bicrystal and its third vector, in our DFT code (150 atoms): 14 s on one H100.", "r²SCAN relaxation between two leads, in our DFT code, 2 runs (74 to 185 atoms): 129 to 757 s each on 32 vCPUs (AMD EPYC, Intel Xeon).", "r²SCAN transmission in our DFT code (275 atoms): 360 s on one H100.", "PBEsol transmission in our DFT code (275 atoms): 224 s on one H100.", "LAK transmission in our DFT code (275 atoms): 360 s on one H100.", "PBEsol+SOC transmission in our DFT code, 2 runs (110 to 275 atoms): 371 to 1,401 s each on one H100.", "r²SCAN transmission in our DFT code, 2 runs (55 atoms): 413 to 1,200 s each on 16 vCPUs (AMD EPYC, Intel Xeon).", "PBEsol transmission in our DFT code, 2 runs (55 atoms): 478 to 695 s each on 16 vCPUs (AMD EPYC, Intel Xeon).", "LAK transmission in our DFT code, 2 runs (55 atoms): 448 to 1,253 s each on 16 vCPUs (AMD EPYC, Intel Xeon).", "PBEsol+SOC transmission in our DFT code, 2 runs (55 atoms): 1,293 to 3,460 s each on 32 vCPUs (AMD EPYC, Intel Xeon).", "r²SCAN relaxation of a bicrystal and its third vector, in our DFT code, 4 runs (30 to 60 atoms): 53 to 204 s each on 16 vCPUs (AMD EPYC).", "r²SCAN transmission in our DFT code (110 atoms): 2,396 s on 32 vCPUs (Intel Xeon).", "PBEsol transmission in our DFT code (110 atoms): 1,029 s on 32 vCPUs (Intel Xeon).", "LAK transmission in our DFT code (110 atoms): 1,784 s on 32 vCPUs (Intel Xeon)."]}